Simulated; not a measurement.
{"material": "amorphous W₇₂Y₁₅N₁₃", "nominal_atomic_percent": {"N": 13.0, "W": 72.0, "Y": 15.0}, "how_its_cells_were_made": "The learned potential PET-MAD-S 1.6 cooled 6 melts of about 100 atoms (starting temperature 4500 K) at 99 K/ps, with its pressure corrected to DFT's, to 45% of their starting temperature, and then to 300 K in a few ps. VASP, in r²SCAN at one k-point, without spin, then relaxed each glass's atoms and volume at 0 K. Springs keep nitrogen atoms from pairing while a cell is hot, so a real melt might lose that nitrogen as gas. So fast a quench leaves more disorder than a real glass has, and the composition may really crystallise or unmix.", "caution": "Some of these results are doubtful; see the notes after them.", "cell": "Number 1 of 6. One cell's values scatter about the glass's.", "atoms_in_the_cell": {"N": 13, "W": 72, "Y": 15}, "structure": {"method": "A learned potential's quench, relaxed in r²SCAN by VASP.", "cubic_cell_side_angstrom": 11.976, "positions_angstrom": {"N": [[10.12, 11.83, 0.99], [3.42, 5.7, 9.68], [1.6, 1.64, 8.32], [0.66, 4.02, 10.43], [1.13, 9.65, 11.63], [8.92, 2.01, 10.52], [7.96, 7.17, 0.3], [4.59, 6.42, 0.49], [9.98, 10.19, 6.21], [4.65, 0.84, 11.74], [10.32, 7.54, 9.22], [6.87, 3.66, 9.41], [10.2, 7.53, 2.36]], "W": [[3.45, 1.03, 3.69], [11.02, 11.93, 2.92], [10.68, 0.37, 6.01], [6.72, 5.56, 3.37], [1.53, 9.14, 7.44], [5.23, 4.72, 1.39], [5.43, 0.02, 5.11], [0.38, 4.22, 1.9], [5.83, 0.13, 8.34], [4.42, 9.81, 3.06], [3.36, 1.21, 6.98], [2.95, 3.92, 2.7], [2.83, 9.8, 10.71], [0.86, 4.04, 4.59], [3.42, 3.39, 5.72], [8.14, 3.65, 4.84], [0.17, 10.31, 5.31], [1.34, 2.81, 0.02], [7.16, 8.75, 11.1], [11.67, 6.89, 1.19], [9.53, 10.35, 4.27], [8.21, 8.85, 6.2], [9.42, 2.4, 6.83], [5.96, 4.83, 5.93], [7.74, 5.08, 0.7], [2.88, 7.63, 9.22], [6.46, 10.46, 1.07], [6.18, 7.16, 7.3], [5.28, 3.22, 8.17], [10.58, 4.53, 5.87], [7.9, 4.64, 7.75], [4.09, 5.67, 7.72], [2.09, 8.46, 4.42], [3.83, 5.68, 4.55], [6.73, 7.84, 1.8], [1.04, 11.79, 7.5], [1.43, 6.36, 3.1], [11.79, 8.8, 3.1], [1.13, 0.94, 4.88], [5.19, 8.7, 9.17], [5.77, 0.6, 2.54], [8.69, 7.9, 3.58], [2.97, 10.75, 5.5], [7.59, 2.9, 2.35], [8.09, 0.97, 4.45], [7.02, 10.16, 3.74], [8.38, 6.23, 5.61], [11.24, 4.88, 11.52], [1.88, 8.8, 1.31], [0.45, 2.47, 6.75], [8.33, 0.19, 2.02], [1.17, 1.61, 2.31], [5.64, 9.77, 6.37], [5.9, 7.71, 4.6], [8.74, 4.2, 10.38], [8.53, 7.35, 8.49], [1.78, 5.88, 6.13], [5.43, 3.02, 3.8], [3.84, 2.23, 0.97], [10.63, 2.4, 4.12], [4.01, 7.11, 2.41], [4.53, 8.53, 0.18], [3.62, 11.38, 1.04], [9.41, 6.72, 10.98], [5.35, 11.13, 10.76], [1.69, 10.93, 2.98], [7.82, 1.88, 8.77], [3.62, 7.97, 6.49], [6.49, 2.11, 6.37], [3.63, 10.54, 8.18], [7.4, 9.85, 8.7], [8.0, 11.52, 6.61]], "Y": [[6.52, 2.21, 11.46], [8.69, 11.69, 10.96], [11.13, 7.58, 5.87], [11.16, 5.4, 8.59], [2.46, 5.73, 11.81], [2.97, 0.96, 10.07], [0.27, 11.6, 0.07], [10.51, 9.92, 8.37], [9.52, 9.4, 1.12], [2.3, 3.8, 8.86], [10.04, 2.32, 0.68], [11.22, 2.04, 9.48], [9.86, 5.24, 2.9], [5.7, 5.73, 10.36], [0.22, 8.04, 10.47]]}}, "density": {"method": "The volume that VASP's r²SCAN gave after the learned potential's quench.", "known_error": "Against 31 measured amorphous metals it was 3% high on average, and its root-mean-square error in a change was 9%.", "g_per_cm3": 14.3}, "resistivity": {"method": "Calculated by the Kubo–Greenwood formula, in r²SCAN without spin, by our plane-wave PAW DFT code, at 500 eV on a shifted 3×3×3 mesh. The formula's delta function is broadened to a half-width of 0.1 eV at 1/e of its height. The conductivity is averaged over the axes. The structure is VASP's relaxed one, with no thermal motion, so the temperature enters only by the Fermi function. Spin–orbit coupling, localisation beyond the cell, and a real sample's impurities, voids and surfaces are left out.", "known_error": "It narrowly missed our bar on 93 measured amorphous metals with under 40% of Mn, Fe and Co. It was about 10% low on average, and the root-mean-square error of the logarithm was 26% (32% among films), against 53% for one constant. By a split made afterwards, the 71 that are based on transition metals give 21% against 28%, with 83% of clearly different pairs in the right order, where our bar is 85%. All ten that measure over 300 µΩ cm came out at 0.4 to 0.7 of that. Only one of the 93 held nitrogen, and none was a boride or phosphide of an early transition metal.", "cautions": ["Some of these results are doubtful; see the notes after them."], "at_300_k_microohm_cm": 202.0, "at_other_broadenings_microohm_cm": {"0.05 eV": 201.0, "0.2 eV": 197.0, "0.4 eV": 176.0}, "notes_on_the_results": {"cautions": ["In this cell, the program found no broadening at which the conductivity is level at 300 K.", "The ten checked alloys that were calculated at over 200 µΩ cm came out at 0.5 to 1.4 of their measured values, and mostly too low."]}}, "density_of_states": {"method": "Our sums over the same levels, in r²SCAN without spin, by our plane-wave PAW DFT code, each broadened by exp(−x²/s²) with s = 0.15 eV, and counting both spins.", "known_error": "It wasn't checked against measurements. A measured Sommerfeld coefficient is larger than the bare one, by the electrons' coupling to vibrations and spins.", "at_the_fermi_level_per_ev_and_atom": 0.62}, "notes_on_the_results": {"caution": ["Some or all of this alloy's cells have partly unmixed, into domains about as wide as a cell. So the values can depend on the cell's size, and needn't be a uniform glass's."]}, "run_times": ["r²SCAN ground state and Kubo–Greenwood sums in our DFT code (100 atoms): 281 s on 16 vCPUs (AMD EPYC)."]}